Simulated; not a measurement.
{"formula": "Cs3Ag2CaCl9", "space_group": "P-3m1", "property": "plasma frequency and Fermi velocity", "method": {"name": "r²SCAN+rVV10", "program": "The DFT code and BoltzTraP2 26.3.1", "known_error": "In our tests on 28 metals, its plasma frequencies missed the measured ones by 13% in the median and were mostly too high, most of all in the magnets Fe and FeSn, at 1.7 and 2.6 times the measured."}, "notes": ["BoltzTraP2 interpolated the bands from 182 irreducible k-points. The sums over the Fermi surface are at 300 K, without spin–orbit coupling. The plasma frequency is Drude's, unscreened. All electrons are taken to have one mean free path λ, which isn't calculated. Correlations that make electrons heavier are left out."], "caution": "The crystal's structure or ground state is in some doubt; see the notes after the results.", "values": {"plasma_frequency_eV": 0.93, "rms_fermi_velocity_1e5_m_per_s": 1.83, "resistivity_times_mean_free_path_1e-16_ohm_m2": 114, "lowest_plasma_frequency_eV": 0.59, "highest_plasma_frequency_eV": 1.06, "resistivity_times_mean_free_path_along_best_axis_1e-16_ohm_m2": 92.5, "resistivity_times_mean_free_path_along_worst_axis_1e-16_ohm_m2": 218}, "structure": {"cell": {"a": 7.335, "c": 9.027}, "sites": [["Cs", "1a", 0, 0, 0], ["Cs", "2d", "1/3", "2/3", 0.3348], ["Ag", "2d", "1/3", "2/3", 0.8441], ["Ca", "1b", 0, 0, 0.5], ["Cl", "3e", 0.5, 0, 0], ["Cl", "6i", 0.1701, 0.8299, 0.6748]], "relaxed_in": "r²SCAN+rVV10", "starting_structure": "a calculated one from the Alexandria database"}, "ground_state": {"method": "r²SCAN+rVV10", "program": "dft", "energy_above_hull_meV_per_atom": 40, "magnetic_order": "none"}, "notes_on_the_results": {"notes": ["The plasma frequency is 1.06 eV in the ab plane and 0.59 along c, with a root mean square of 0.93. On their own k-mesh, these sums have 0.28 states per eV and atom at the Fermi level.", "The resistivity times λ is 92.5 × 10⁻¹⁶ Ω m² in the ab plane and 218 along c, with a harmonic mean of 114.", "The remaining notes are on the crystal's structure and ground state.", "The ground state's Fermi level lies about 0.2 eV below a gap of about 4.1 eV, with 2 holes between them for every 15 atoms.", "By the formula's charges, there are holes on its Ag or its anions, which r²SCAN+rVV10 may spread too far. So the real crystal may have moments or a gap, as most other salts with such holes do in our calculations."]}, "run_times": {"this_property": ["r²SCAN+rVV10 single point with band energies, 5 runs (15 atoms, 135 k-points): from 16 s (bands at 31 k-points) to 49 s (bands at 320 k-points) on 16 vCPUs (Intel Xeon), summing to 2.8 min.", "BoltzTraP2, band interpolation and Boltzmann transport, 3 runs (15 atoms, 2 bands): from 2 s (31 irreducible k-points) to 2 s (182 irreducible k-points) on 4 vCPUs (Intel Xeon), summing to 6 s.", "Together these used 45 vCPU-minutes."]}}